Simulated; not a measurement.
{"formula": "Ba8SrAu4", "space_group": "C2/m", "property": "magnetic ground state among collinear orders", "method": {"name": "r²SCAN", "program": "dft", "known_error": "On metals with no moment on V to Ni or in an f shell in our tests, it told rightly whether a magnet has a net moment or is an antiferromagnet in 4 of 7, gave moments to 7 of 18 that have no magnetic order, and made weak magnets' moments several times too large. Its competing phases and elements may have used any of our builds. Put on one zero, their energies agreed within 0.13 meV per atom in nine of ten, but about one magnetic run in fifty ended in another state."}, "notes": ["The moments are spins alone, and a site's is that within a sphere whose radius is about 0.4 of its atom's shortest bond.", "The values with spin–orbit coupling rest on a further run, with no atom moved and the spins started along c. All the others leave it out.", "The polarisation is averaged over about 0.1 eV."], "caution": "Some of these results are doubtful; see the notes after them.", "structure": {"cell": {"a": 23.032, "b": 4.744, "c": 15.747, "beta": 130.58}, "sites": [["Ba", "4i", 0.0404, 0, 0.7423], ["Ba", "4i", 0.2953, 0, 0.9305], ["Ba", "4i", 0.334, 0, 0.659], ["Ba", "4i", 0.3678, 0, 0.4079], ["Sr", "2a", 0, 0, 0], ["Au", "4i", 0.1458, 0, 0.4636], ["Au", "4i", 0.3334, 0, 0.1706]], "relaxed_in": "r²SCAN", "starting_structure": "a calculated one from the Alexandria database"}, "values": {"magnetic_order": "ferromagnetic", "kind_of_order_is_decided_in_this_method": false, "net_moment_μB_per_formula_unit": 0.51, "magnetisation_T": 0.009, "site_moments_μB": {"Sr": 0.11}, "spin_polarisation_at_fermi_level_percent": 8, "with_spin_orbit": {"net_spin_moment_μB_per_formula_unit": 0.51}, "without_it_on_the_same_k_points": {"net_spin_moment_μB_per_formula_unit": 0.6}, "list_of_orders": [{"order": "parallel spins", "energy_meV_per_magnetic_atom": 0}, {"order": "no moments", "energy_meV_per_magnetic_atom": 17.3}]}, "ground_state": {"method": "r²SCAN", "program": "dft", "energy_above_hull_meV_per_atom": 20}, "notes_on_the_results": {"notes": ["By their coarse meshes of k-points, the list's energies can be several meV off.", "The magnetic order is undecided, since no order with opposed spins was tried. The values are for parallel spins. DFT often gives a metal weak moments that the real one lacks, so this one's may not be real.", "This is the lowest state found from two collinear starts. The list's distances and energies, per Sr, are from rougher runs with fewer k-points, on the structure relaxed from parallel spins. With the two compared states relaxed and with the full k-points, the best other state lies 17.5 meV per Sr higher. Most of the moment lies outside the spheres of the atoms that count as magnetic, so these energies aren't couplings between those atoms' spins."]}}